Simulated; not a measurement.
{"material": "amorphous P₂O₅ on monolayer MoS₂", "family": "amorphous insulators on monolayer channels", "design": {"channel": "MoS2", "host": "P", "guest": null, "share": 0.2, "nitrogen": 0}, "what": "one periodic stack of amorphous P₂O₅ and monolayer MoS₂, with two interfaces", "formula": "Mo12H8O89P34S24", "method": "A stack is periodic, with one perfect trigonal prismatic sheet of 12 formula units between the two faces of a film of the insulator. The film was melted and quenched alone by the learned potential PET-MAD, with every mass set to 25 u, and four hydrogens on each face, which extra anions balance (two H₂O in an oxide). Restraints kept it within 21 Å, the anions apart, and each hydrogen on an anion near its face. That potential, with D3's dispersion, laid the sheet on the film and set the stack's height. Then r²SCAN+rVV10 relaxed its atoms for up to about eight steps at Γ, and r²SCAN at one other k-point lined up the sheet and the film's middle by the potentials at their atoms. The insulator's edges are medians over 6 cells of the glass alone, which PET-MAD quenched and r²SCAN relaxed. They are from PBE0 with 1/ε∞ of exact exchange, in one snapshot of PET-MAD's zero-point and 300 K vibrations. The sheet is cut from the 2H crystal, as r²SCAN+rVV10 relaxes that. Its edges are the free sheet's in HSE06, each moved as spin–orbit coupling moves r²SCAN's. The code is our DFT code, but for the crystal, the spin–orbit shifts and the glass's ε∞, which are VASP's.", "check_against_measurements": {"summary": "This method failed its check, against 20 barriers for holes by photoemission on MoS₂ and WS₂ of one or more layers. A change of insulator was 1.31 eV off (root mean square), where 0.5 was allowed and predicting no change gives 1.28. The values were 1.0 eV off, and the worst, one each of TiO₂ and ZnO, 2.5 eV. Three changes of channel on silica were 0.95 eV off, against 0.57. Six conduction edges by internal photoemission were from 0.4 eV too low to 1.4 eV too high. These figures are from before hydrogen was tethered to the anions in the melt. The channel's gap, which the barrier for electrons subtracts, is unchecked, as are the density, the permittivity and the bonds.", "properties": {}}, "caveats": ["The barriers rest on the dipoles of the film's faces, which the potential and the assumed amount of hydrogen set, and the standard errors leave that out. The potential feels no long-range field, and nothing keeps a film unpolarised. So a stack's barriers are for the film's middle, between faces whose own can differ by 2 eV. An insulator that is grown on a sheet may meet it quite differently, and its screening of the sheet's gap isn't included.", "A stack has a gap if r²SCAN gives it over 0.3 eV at its one k-point. The others are averaged in, and the mean is unsound if they are the majority.", "By our own rule, a cell is partly crystallised if its cations' strongest Bragg peak is over half a perfect crystal's. Glassy ones have 0.15 to 0.4 of it, and some lie between.", "The hybrid's gaps of these glasses can miss those of real films by about 2 eV either way. Silica's is 9.9 eV against a measured 8.9 (Afanas'ev and Stesmans, 2000).", "The quick quench leaves defects in some films, such as molecules of water, or silicon with under four anions."], "this_stack": {"electron_barrier_ev": 2.314, "hole_barrier_ev": 4.506, "r2scan_gap_at_one_k_point_ev": 2.128}, "mean_of_all_stacks": {"electron_barrier_ev": 2.733, "hole_barrier_ev": 4.087, "percent_with_a_gap": 68.75}, "partly_crystallised": false, "strongest_bragg_peak_of_the_cations": 0.312, "closest_pair_across_without_hydrogen": {"atoms": "S–O", "angstrom": 2.89}, "hydrogens_on_no_anion": 0, "oxygens_with_two_or_more_hydrogens": 1, "quench_ps": 15.0, "structure_from_learned_potential": {"lattice_angstrom": [[11.0, 0.0, 0.0], [-5.5, 9.526, 0.0], [0.0, 0.0, 28.738]], "sites_fractional": [["Mo", 0.1742, 0.6779, 0.055], ["S", 0.841, 0.3444, 0.0012], ["S", 0.8407, 0.3454, 0.1094], ["Mo", 0.342, 0.0115, 0.0548], ["S", 0.0069, 0.6772, 0.0008], ["S", 0.0063, 0.6772, 0.1088], ["Mo", 0.1754, 0.178, 0.0551], ["S", 0.8408, 0.8443, 0.0008], ["S", 0.8407, 0.8444, 0.1089], ["Mo", 0.3414, 0.5108, 0.0552], ["S", 0.0086, 0.1788, 0.0013], ["S", 0.0084, 0.1781, 0.1094], ["Mo", 0.5089, 0.8452, 0.0548], ["S", 0.1739, 0.5108, 0.0015], ["S", 0.1748, 0.5122, 0.1094], ["Mo", 0.5087, 0.345, 0.0546], ["S", 0.1746, 0.0111, 0.0008], ["S", 0.1747, 0.0106, 0.1091], ["Mo", 0.6745, 0.6774, 0.0549], ["S", 0.3415, 0.3445, 0.0009], ["S", 0.3431, 0.3445, 0.1087], ["Mo", 0.8412, 0.0115, 0.0549], ["S", 0.508, 0.6775, 0.0009], ["S", 0.5084, 0.6782, 0.1091], ["Mo", 0.675, 0.1788, 0.0551], ["S", 0.3418, 0.845, 0.0009], ["S", 0.3429, 0.8457, 0.1087], ["Mo", 0.8403, 0.5109, 0.0549], ["S", 0.5087, 0.1782, 0.0007], ["S", 0.5081, 0.1788, 0.1089], ["Mo", 0.0071, 0.8437, 0.0548], ["S", 0.6749, 0.5118, 0.0006], ["S", 0.6742, 0.5115, 0.1089], ["Mo", 0.0075, 0.3449, 0.0555], ["S", 0.675, 0.013, 0.0011], ["S", 0.6754, 0.0128, 0.1088], ["O", 0.8017, 0.7473, 0.5267], ["O", 0.4815, 0.1353, 0.7501], ["P", 0.452, 0.5256, 0.3938], ["P", 0.9228, 0.1911, 0.285], ["O", 0.713, 0.5164, 0.5625], ["O", 0.4369, 0.2955, 0.4592], ["O", 0.9216, 0.043, 0.7102], ["O", 0.9266, 0.9748, 0.8681], ["O", 0.5927, 0.1204, 0.8412], ["P", 0.0025, 0.1643, 0.5195], ["O", 0.8536, 0.5879, 0.7022], ["O", 0.3572, 0.8702, 0.664], ["O", 0.6534, 0.5228, 0.4798], ["O", 0.3096, 0.792, 0.7471], ["O", 0.2845, 0.1843, 0.5885], ["O", 0.2899, 0.4879, 0.383], ["P", 0.3467, 0.867, 0.6093], ["O", 0.328, 0.5285, 0.2945], ["O", 0.1749, 0.759, 0.1974], ["O", 0.8874, 0.7605, 0.3178], ["O", 0.8535, 0.2917, 0.8241], ["P", 0.2745, 0.5547, 0.3371], ["O", 0.4296, 0.2072, 0.6608], ["O", 0.0887, 0.0688, 0.6441], ["P", 0.9269, 0.9699, 0.6687], ["O", 0.239, 0.6024, 0.8376], ["O", 0.4451, 0.5237, 0.4483], ["O", 0.8552, 0.1076, 0.4248], ["P", 0.6911, 0.3868, 0.5892], ["O", 0.4503, 0.3873, 0.3793], ["O", 0.3322, 0.7144, 0.3509], ["O", 0.3432, 0.4474, 0.8136], ["O", 0.6023, 0.9145, 0.2108], ["P", 0.7856, 0.6006, 0.5141], ["O", 0.0833, 0.1431, 0.3864], ["P", 0.7565, 0.8536, 0.5059], ["O", 0.8578, 0.7188, 0.4063], ["O", 0.766, 0.035, 0.8215], ["O", 0.079, 0.9462, 0.5648], ["P", 0.5295, 0.7739, 0.2367], ["O", 0.7057, 0.4195, 0.6409], ["O", 0.3034, 0.1333, 0.3919], ["O", 0.0803, 0.9242, 0.3681], ["O", 0.3694, 0.7007, 0.217], ["O", 0.1369, 0.9333, 0.871], ["O", 0.9693, 0.4325, 0.8978], ["P", 0.7665, 0.2232, 0.5322], ["P", 0.5663, 0.9252, 0.5479], ["O", 0.4324, 0.4329, 0.5311], ["P", 0.4033, 0.1689, 0.6122], ["O", 0.6512, 0.8439, 0.5459], ["O", 0.2483, 0.9732, 0.7144], ["O", 0.494, 0.8782, 0.5973], ["O", 0.8874, 0.0039, 0.5136], ["O", 0.9628, 0.5913, 0.2972], ["O", 0.6962, 0.2444, 0.4933], ["O", 0.9134, 0.3981, 0.6743], ["O", 0.792, 0.3345, 0.5745], ["P", 0.4533, 0.2605, 0.4062], ["O", 0.3783, 0.0221, 0.5959], ["P", 0.1446, 0.0478, 0.4067], ["O", 0.1717, 0.6854, 0.9089], ["O", 0.2239, 0.7542, 0.5879], ["P", 0.1765, 0.8879, 0.8251], ["P", 0.9534, 0.3196, 0.8672], ["P", 0.4872, 0.4416, 0.485], ["O", 0.2796, 0.0327, 0.8001], ["O", 0.0675, 0.7813, 0.796], ["O", 0.9077, 0.3419, 0.2831], ["O", 0.6169, 0.1153, 0.6773], ["O", 0.1072, 0.7292, 0.6886], ["O", 0.8848, 0.1728, 0.8929], ["O", 0.2432, 0.3832, 0.1989], ["O", 0.5852, 0.6786, 0.2336], ["P", 0.8088, 0.4364, 0.6849], ["O", 0.6926, 0.9227, 0.9014], ["O", 0.5162, 0.8158, 0.2893], ["O", 0.0678, 0.2366, 0.2719], ["O", 0.7958, 0.0877, 0.2605], ["O", 0.7064, 0.147, 0.7594], ["O", 0.8282, 0.91, 0.6297], ["O", 0.7106, 0.4916, 0.3275], ["O", 0.2947, 0.2144, 0.7424], ["O", 0.9017, 0.1679, 0.3403], ["O", 0.9069, 0.5925, 0.5005], ["O", 0.1096, 0.2319, 0.4843], ["O", 0.5521, 0.6519, 0.3698], ["O", 0.0573, 0.1692, 0.5707], ["P", 0.7125, 0.1443, 0.8134], ["P", 0.8195, 0.0146, 0.871], ["O", 0.4789, 0.9142, 0.5089], ["O", 0.295, 0.8534, 0.8437], ["P", 0.9174, 0.0885, 0.3834], ["O", 0.5686, 0.2397, 0.395], ["O", 0.2817, 0.4671, 0.9001], ["O", 0.9382, 0.6791, 0.6208], ["P", 0.8171, 0.6025, 0.2995], ["O", 0.455, 0.978, 0.337], ["O", 0.9179, 0.2469, 0.5266], ["O", 0.693, 0.345, 0.7225], ["P", 0.3207, 0.1005, 0.7501], ["P", 0.4069, 0.8435, 0.3157], ["O", 0.6889, 0.0818, 0.5606], ["O", 0.0922, 0.3406, 0.8442], ["O", 0.795, 0.6186, 0.2472], ["P", 0.6172, 0.1768, 0.7217], ["P", 0.2564, 0.8336, 0.7079], ["O", 0.5378, 0.2702, 0.5795], ["P", 0.2906, 0.732, 0.8726], ["P", 0.2541, 0.4659, 0.846], ["P", 0.1156, 0.0718, 0.5911], ["O", 0.1072, 0.4999, 0.3352], ["P", 0.2373, 0.7109, 0.2316], ["P", 0.0213, 0.4924, 0.2906], ["O", 0.4298, 0.7729, 0.8924], ["O", 0.6983, 0.8198, 0.4595], ["O", 0.1117, 0.9971, 0.4538], ["P", 0.9649, 0.7185, 0.6694], ["P", 0.9122, 0.8213, 0.3695], ["O", 0.2825, 0.8009, 0.278], ["O", 0.8575, 0.9308, 0.3645], ["O", 0.9608, 0.8442, 0.69], ["O", 0.1248, 0.5521, 0.2489], ["H", 0.717, 0.6376, 0.2408], ["H", 0.18, 0.3236, 0.2232], ["H", 0.3307, 0.4392, 0.215], ["H", 0.6877, 0.9921, 0.2286], ["H", 0.0541, 0.9471, 0.8688], ["H", 0.0888, 0.5887, 0.9046], ["H", 0.3679, 0.5507, 0.9095], ["H", 0.589, 0.8763, 0.893]]}, "structure_after_r2scan": {"lattice_angstrom": [[11.0, 0.0, 0.0], [-5.5, 9.526, 0.0], [0.0, 0.0, 28.738]], "sites_fractional": [["Mo", 0.2252, 0.7495, 0.0539], ["S", 0.8929, 0.4164, 0.9997], ["S", 0.892, 0.4171, 0.1084], ["Mo", 0.3921, 0.0829, 0.0538], ["S", 0.059, 0.7499, 0.9991], ["S", 0.0572, 0.75, 0.1072], ["Mo", 0.2258, 0.2499, 0.054], ["S", 0.8918, 0.9166, 0.9991], ["S", 0.8926, 0.9168, 0.108], ["Mo", 0.3926, 0.5829, 0.0546], ["S", 0.0594, 0.2504, 0.9997], ["S", 0.0585, 0.2487, 0.1084], ["Mo", 0.5589, 0.9167, 0.0539], ["S", 0.2261, 0.5819, 0.0006], ["S", 0.2252, 0.5832, 0.1087], ["Mo", 0.5596, 0.4166, 0.0538], ["S", 0.226, 0.0838, 0.9993], ["S", 0.2252, 0.0826, 0.1081], ["Mo", 0.7258, 0.7499, 0.0538], ["S", 0.3934, 0.4174, 0.9998], ["S", 0.3935, 0.416, 0.1083], ["Mo", 0.8922, 0.0833, 0.0537], ["S", 0.5583, 0.749, 0.0], ["S", 0.5598, 0.7504, 0.1084], ["Mo", 0.7258, 0.2501, 0.054], ["S", 0.3918, 0.9159, 0.9994], ["S", 0.3921, 0.9163, 0.1081], ["Mo", 0.892, 0.5832, 0.0535], ["S", 0.5592, 0.2496, 0.9995], ["S", 0.5587, 0.2496, 0.1082], ["Mo", 0.0587, 0.9168, 0.0533], ["S", 0.7255, 0.5834, 0.9992], ["S", 0.7259, 0.5834, 0.1082], ["Mo", 0.0588, 0.416, 0.0544], ["S", 0.7254, 0.0839, 0.9995], ["S", 0.726, 0.0836, 0.1081], ["O", 0.777, 0.7252, 0.5296], ["O", 0.4652, 0.082, 0.7466], ["P", 0.4357, 0.5147, 0.3955], ["P", 0.9329, 0.1916, 0.2893], ["O", 0.6901, 0.4935, 0.564], ["O", 0.4115, 0.2816, 0.4623], ["O", 0.8945, 0.0183, 0.7129], ["O", 0.899, 0.9141, 0.8607], ["O", 0.5902, 0.0995, 0.8362], ["P", 0.9751, 0.141, 0.5235], ["O", 0.8232, 0.5568, 0.704], ["O", 0.3185, 0.8565, 0.658], ["O", 0.6323, 0.504, 0.4817], ["O", 0.2934, 0.7579, 0.7383], ["O", 0.2549, 0.1626, 0.5908], ["O", 0.2806, 0.4929, 0.3847], ["P", 0.3085, 0.8423, 0.6039], ["O", 0.328, 0.5388, 0.2966], ["O", 0.1801, 0.7652, 0.1973], ["O", 0.8752, 0.7509, 0.3186], ["O", 0.8536, 0.2524, 0.8175], ["P", 0.2734, 0.5658, 0.3386], ["O", 0.4021, 0.1604, 0.6594], ["O", 0.0633, 0.0413, 0.6478], ["P", 0.8999, 0.9436, 0.6719], ["O", 0.2467, 0.5744, 0.8361], ["O", 0.4279, 0.5123, 0.4503], ["O", 0.8348, 0.0861, 0.4278], ["P", 0.6613, 0.362, 0.5906], ["O", 0.4149, 0.3667, 0.382], ["O", 0.3382, 0.7255, 0.3535], ["O", 0.3608, 0.4249, 0.8176], ["O", 0.606, 0.9187, 0.2114], ["P", 0.7634, 0.5801, 0.5161], ["O", 0.0677, 0.1297, 0.3906], ["P", 0.7326, 0.8303, 0.5078], ["O", 0.8393, 0.7058, 0.4071], ["O", 0.7486, 0.9936, 0.818], ["O", 0.0513, 0.9242, 0.5672], ["P", 0.5312, 0.7794, 0.2381], ["O", 0.6727, 0.3913, 0.6425], ["O", 0.2852, 0.1139, 0.3966], ["O", 0.064, 0.9108, 0.3708], ["O", 0.3727, 0.7057, 0.2183], ["O", 0.1247, 0.891, 0.871], ["O", 0.9709, 0.3941, 0.8912], ["P", 0.737, 0.1983, 0.5339], ["P", 0.5363, 0.898, 0.5457], ["O", 0.4139, 0.4251, 0.5335], ["P", 0.374, 0.1395, 0.6102], ["O", 0.6227, 0.8183, 0.5466], ["O", 0.22, 0.9425, 0.7176], ["O", 0.4534, 0.8457, 0.5931], ["O", 0.8599, 0.9813, 0.5169], ["O", 0.951, 0.5839, 0.2948], ["O", 0.6718, 0.225, 0.4947], ["O", 0.8906, 0.3789, 0.6703], ["O", 0.7599, 0.3057, 0.577], ["P", 0.4311, 0.2479, 0.4091], ["O", 0.3486, 0.9984, 0.5874], ["P", 0.1251, 0.0306, 0.4101], ["O", 0.1664, 0.6521, 0.9056], ["O", 0.1845, 0.729, 0.5832], ["P", 0.1713, 0.8535, 0.8252], ["P", 0.9579, 0.2841, 0.8598], ["P", 0.466, 0.4289, 0.4872], ["O", 0.2725, 0.0041, 0.8018], ["O", 0.0663, 0.7513, 0.7937], ["O", 0.9144, 0.3398, 0.2845], ["O", 0.607, 0.0877, 0.6727], ["O", 0.0761, 0.7023, 0.6884], ["O", 0.9005, 0.1374, 0.8843], ["O", 0.2456, 0.3833, 0.2035], ["O", 0.5864, 0.6836, 0.2374], ["P", 0.7819, 0.4074, 0.6849], ["O", 0.6892, 0.9104, 0.9016], ["O", 0.5165, 0.825, 0.2902], ["O", 0.083, 0.2425, 0.284], ["O", 0.8166, 0.0863, 0.2614], ["O", 0.6972, 0.1097, 0.7548], ["O", 0.8035, 0.8869, 0.6322], ["O", 0.7009, 0.4823, 0.328], ["O", 0.3065, 0.1956, 0.7451], ["O", 0.8914, 0.1623, 0.3443], ["O", 0.8858, 0.5745, 0.5023], ["O", 0.0857, 0.21, 0.4897], ["O", 0.5462, 0.6358, 0.3723], ["O", 0.0246, 0.1434, 0.5755], ["P", 0.7066, 0.1105, 0.8094], ["P", 0.8094, 0.975, 0.8669], ["O", 0.4583, 0.8895, 0.5043], ["O", 0.2919, 0.8214, 0.8417], ["P", 0.9018, 0.0762, 0.386], ["O", 0.5527, 0.2371, 0.3988], ["O", 0.2557, 0.4196, 0.8997], ["O", 0.903, 0.6558, 0.6227], ["P", 0.8044, 0.5929, 0.2991], ["O", 0.45, 0.9868, 0.3355], ["O", 0.8885, 0.2214, 0.5298], ["O", 0.6718, 0.3072, 0.7223], ["P", 0.3136, 0.07, 0.7519], ["P", 0.4053, 0.8504, 0.3162], ["O", 0.6554, 0.0543, 0.5607], ["O", 0.0969, 0.3157, 0.8339], ["O", 0.7804, 0.611, 0.2476], ["P", 0.6046, 0.1383, 0.7189], ["P", 0.2287, 0.8066, 0.7051], ["O", 0.5075, 0.2505, 0.5789], ["P", 0.2909, 0.7015, 0.8718], ["P", 0.2571, 0.4356, 0.8451], ["P", 0.0867, 0.048, 0.5945], ["O", 0.1081, 0.5168, 0.3356], ["P", 0.2383, 0.7132, 0.2314], ["P", 0.0203, 0.4941, 0.2899], ["O", 0.4302, 0.7478, 0.8919], ["O", 0.6783, 0.7976, 0.461], ["O", 0.0894, 0.9779, 0.457], ["P", 0.9319, 0.6905, 0.6716], ["P", 0.8954, 0.8085, 0.3703], ["O", 0.2775, 0.7962, 0.2796], ["O", 0.8441, 0.9208, 0.365], ["O", 0.9285, 0.8154, 0.6936], ["O", 0.1229, 0.5533, 0.2481], ["H", 0.7062, 0.6364, 0.2414], ["H", 0.1964, 0.3302, 0.231], ["H", 0.3423, 0.4355, 0.2132], ["H", 0.6949, 0.9926, 0.2271], ["H", 0.0365, 0.8954, 0.8687], ["H", 0.089, 0.5522, 0.9022], ["H", 0.3471, 0.4532, 0.9142], ["H", 0.5838, 0.8496, 0.8941]]}, "definitions": "The barrier for holes is the channel's valence edge less the insulator's, and that for electrons is the insulator's conduction edge less the channel's. By our own rule, the glass's valence edge passes over one filled level for every 20 anions, which in oxides usually puts it 0.2 to 0.7 eV under the highest, and with nitrogen can put it further. Its conduction edge passes over up to as many empty levels that are spread over fewer than ten atoms.", "run_times": ["r²SCAN and HSE06 on the channel in our DFT code, 2 runs (3 to 12 atoms): 8 to 30 s each on 16 vCPUs (AMD EPYC, Intel Xeon).", "melt, quench and vibrations of the glass with PET-MAD, 6 runs (112 atoms): 2,227 to 4,585 s each on 4 vCPUs (AMD EPYC).", "r²SCAN relaxation of the glass in our DFT code, 6 runs (112 atoms): 419 to 1,302 s each on 16 vCPUs (AMD EPYC, Intel Xeon).", "levels of the glass in our DFT code, once with HSE06 and twice with dielectric-dependent PBE0, 6 runs (112 atoms): 231 to 445 s each on 16 vCPUs (AMD EPYC, Intel Xeon).", "melt and quench of the film with PET-MAD, 16 runs (131 atoms): 1,345 to 3,833 s each on 4 vCPUs (AMD EPYC, Intel Xeon).", "relaxation of the sheet on the film with PET-MAD and D3, 16 runs (167 atoms): 310 to 836 s each on 4 vCPUs (AMD EPYC, Intel Xeon).", "r²SCAN+rVV10 relaxation of the stack in our DFT code, 16 runs (167 atoms): 58 to 275 s each on 16 vCPUs (AMD EPYC, Intel Xeon)."]}